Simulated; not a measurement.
{"formula": "Ca2RuO4", "space_group": "P2_1/c", "property": "lattice thermal conductivity", "of": {"temperature_K": 600}, "method": {"name": "the phonons' Boltzmann equation with three-phonon, four-phonon and isotope scattering but none by electrons or spins, and wave-like tunnelling between branches, on forces from r²SCAN", "program": "The DFT code, phono3py 4.13 and FourPhonon 1.3, with our own scripts for the force constants", "known_error": "Our test against measurement left out runs that failed such a check."}, "notes": ["The crystal is taken as perfectly ordered, and any mixing of its elements on one kind of site, as in a solid solution, would usually lower the conductivity, and greatly if their masses differ widely.", "The supercells' electrons are smeared by 0.2 eV, which weakens any anomaly that comes from the Fermi surface.", "Wavevectors q are in the reciprocal axes of the conventional cell.", "The remaining notes are on the crystal's structure and ground state.", "Without a U, r²SCAN can turn an insulating oxide or halide with moments into a metal.", "r²SCAN can give a metal moments that are too large, or that the real one lacks, and can choose the wrong order."], "caution": "Some of these results are doubtful; see the notes after them.", "values": {"conductivity_W_per_m_K": null}, "structure": {"cell": {"a": 6.587, "b": 5.392, "c": 5.359, "beta": 112.57}, "sites": [["Ca", "4e", 0.3018, 0.0145, 0.6794], ["Ru", "2a", 0, 0, 0], ["O", "4e", 0.04, 0.6962, 0.8229], ["O", "4e", 0.3313, 0.0541, 0.1442]], "relaxed_in": "r²SCAN", "starting_structure": "a calculated one from the Materials Project"}, "ground_state": {"method": "r²SCAN", "program": "dft", "energy_above_hull_meV_per_atom": 24, "magnetic_order": "ferromagnetic"}, "notes_on_the_results": {"notes": ["The conductivity isn't settled, since the fitted force constants miss the cubic forces by 26.4%, where the limit is 25%. That is a failure of the fit, which in a magnet or a metal can come of the electrons changing their state as the atoms move.", "The solution itself came to 3.04 W/(m K), as a mean over directions. That and the figures below may be far off, and count as no values. The force constants were fitted to the forces in 26 randomly displaced supercells, without the long-range forces of Born charges, which need a gap.", "By direction, the solution came to 3.53 W/(m K) along a, 2.88 along b and 2.65 along c, and its principal values are 2.64, 2.88 and 3.61. The lowest lies 6° from c.", "The forces are those of the ferromagnetic state that was calculated, at 0 K. Its spins then have less symmetry than the crystal, so the fit averages the force constants over their domains, and misses the harmonic forces by 3.0%. Heat that the spins carry is left out, and so is their scattering of phonons. That scattering would lower the lattice's part, above all where the spins are disordered. In r²SCAN the crystal has no gap, or one of under 0.1 eV. Heat that electrons carry, which is most of a good metal's, is left out, and so is their scattering of phonons. In our test, InAs, InSb and black phosphorus, whose calculated gaps are under 0.1 eV, came within 13% of their measured conductivities. Cu, TiC and θ-TaN came within 15% of the lattice's part in published calculations that have that scattering, but W was 4 times as high. Al was about 2 to 3.5 times as high as published even without it. TiN, HfN, TaC and NbC, which were checked for their high values, were 4 to 9 times as high as published lattice parts.", "The heat capacity is 3.11 MJ/(m³ K). In displacements as large as classical thermal motion's, the cubic forces are 24% of the harmonic ones. The strongest bonds set that figure, which says little of a loosely held atom. Over all the modes, most of which carry little heat, the phonons' widths are on average 6.3% of their frequencies. Four-phonon collisions make 17% of the scattering of those that carry the heat.", "Half of the heat is carried by phonons below 74 cm⁻¹, and nine tenths below 228, in a spectrum that reaches 674. Half is carried by free paths of over 10 nm, in modes that hold 0.81% of the heat capacity. Half is carried by phonons that are faster than 3.6 km/s, and half by those that live longer than 2.7 ps. These medians follow whichever modes still carry the heat, so more scattering can raise them.", "By frequency, in steps of 50 cm⁻¹ from zero, the shares of the heat are 27, 43, 13, 6, 4, 3 and 1%, with 4% above 350. By branch, counted from the lowest at each wavevector, the first 6 carry 22, 27, 26, 3, 2 and 2%, and the other 36 together 19%.", "These are the 8 modes with the largest shares of the heat on this mesh of 567 wavevectors, each with its number of equivalent wavevectors, its frequency, speed and lifetime, and their joint share: branch 3 at q = (1/7, 0, −1/9), ×2, 57 cm⁻¹, 6.7 km/s, 12 ps, 3.5%; branch 3 at q = (1/7, 1/9, 0), ×4, 75 cm⁻¹, 6.9 km/s, 6.0 ps, 3.1%; branch 3 at q = (0, 1/9, 0), ×2, 40 cm⁻¹, 5.7 km/s, 11 ps, 2.2%; branch 3 at q = (1/7, 0, 0), ×2, 56 cm⁻¹, 7.0 km/s, 6.8 ps, 2.2%; branch 3 at q = (1/7, 1/9, −1/9), ×4, 77 cm⁻¹, 6.5 km/s, 4.7 ps, 2.1%; branch 3 at q = (0, 0, 1/9), ×2, 44 cm⁻¹, 6.6 km/s, 7.2 ps, 2.0%; branch 1 at q = (0, 1/9, 0), ×2, 24 cm⁻¹, 3.6 km/s, 24 ps, 1.8%; branch 1 at q = (0, 0, 1/9), ×2, 21 cm⁻¹, 4.8 km/s, 12 ps, 1.8%. The modes nearest Γ also stand for the longer waves that the mesh misses, so their shares, and those of the lowest frequencies, depend on the mesh. The four-phonon rates are sampled at random, so the lifetime and share of a mode that is scattered mostly that way can be far off.", "It would be 17% higher without four-phonon scattering, the same with one isotope of each element, and the same by relaxation times, which treat every collision as resisting the flow. Tunnelling between modes gives 22% of it, or 0.66 W/(m K), which is left out of the shares of the heat above. Tunnelling isn't calculated again for any figure in grains, with one isotope or without four-phonon scattering. Our own correction for the longest sound waves, which phono3py's mesh samples poorly, gives 11% of the conductivity. In grains of 100 nm, whose walls scatter every phonon, it is 2.63 W/(m K), or 87% as much.", "At 600 K its phonons are strongly damped. Heat then also shifts their frequencies, which is left out, and can change the value by a third or more.", "A separate calculation of its harmonic spectrum, by frozen waves, found no imaginary mode at its own wavevectors.", "The remaining notes are on the crystal's structure and ground state.", "The crystal's relaxation began in space group Cmce with 14 atoms in the primitive cell, and didn't keep that symmetry.", "The gap depends on the magnetic order: on the k-points of the final runs in r²SCAN, an order with opposed spins at +6.4 meV per Ru has a gap of about 0.6 eV, where the given order has none.", "The ground state leaves out spin–orbit coupling, which is strong on Ru, and can change or remove the moments, and with them the order and any gap."]}, "run_times": {"this_property": ["Drawing of randomly displaced supercells: 4 s on 4 vCPUs (AMD EPYC).", "r²SCAN single point, 24 runs (spin-polarised): from 4.4 min (280 atoms, 2×2×2 k-mesh) to 16 min (280 atoms, 16 k-points) on 32 vCPUs, summing to 2.9 h.", "r²SCAN single point, 6 runs (spin-polarised): from 4.2 min (168 atoms, 12 k-points) to 8.5 min (168 atoms, 16 k-points) on 16 vCPUs (AMD EPYC), summing to 39 min.", "phono3py and FourPhonon, phonon Boltzmann transport with three-phonon scattering and randomly sampled four-phonon processes, after a fit of force constants to given forces (14 atoms, 567 three-phonon q-points): 4.5 min on 16 vCPUs (AMD EPYC).", "Together these used 105 vCPU-hours."]}}